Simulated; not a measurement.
{"formula": "CoNb4S8", "space_group": "P6_3/mmc", "property": "magnetic ground state among collinear orders", "method": {"name": "r²SCAN", "program": "dft", "known_error": "On metals of V to Ni other than oxides and halides in our tests, it told rightly whether a magnet has a net moment or is an antiferromagnet in 82 of 96, made strong magnets' net moments 14% too large on average, and gave moments to 13 of 22 that have no magnetic order. Its competing phases and elements may have used one too. Put on one zero, their energies agreed within 0.13 meV per atom in nine of ten, but about one magnetic run in fifty ended in another state."}, "notes": ["The moments are spins alone, and a site's is that within a sphere whose radius is about 0.4 of its atom's shortest bond.", "A label such as S2 counts that element's sites, in the structure's order.", "Without a U, r²SCAN can turn an insulating sulfide or selenide with moments into a metal, as r²SCAN did GaV₄S₈ in our tests, though most such metals had no gap in HSE06 either.", "r²SCAN can give a metal moments that are too large, or that the real one lacks, and can choose the wrong order."], "caution": "Some of these results are doubtful; see the notes after them.", "structure": {"cell": {"a": 6.693, "c": 11.975}, "sites": [["Co", "2a", 0, 0, 0], ["Nb", "2b", 0, 0, 0.25], ["Nb", "6h", 0.4929, 0.9858, 0.25], ["S", "4f", "1/3", "2/3", 0.1166], ["S", "12k", 0.1667, 0.3334, 0.621]], "relaxed_in": "r²SCAN", "starting_structure": "a calculated one from the Materials Project"}, "values": {"magnetic_order": "antiferromagnetic", "kind_of_order_is_decided_in_this_method": true, "net_moment_μB_per_formula_unit": 0.0, "site_moments_μB": {"Co": [2.04, -2.04], "S2": [0.03, -0.03]}, "list_of_orders": [{"order": "the ground state's order (spins opposed in all of the Co–Co pairs at 6.01 Å and none at 6.69 Å)", "energy_meV_per_magnetic_atom": -26}, {"order": "spins opposed in half of the Co–Co pairs at 6.01 Å and none at 6.69 Å", "energy_meV_per_magnetic_atom": -10.7}, {"order": "parallel spins", "energy_meV_per_magnetic_atom": 0}, {"order": "spins opposed in all of the Co–Co pairs at 6.01 Å and 2/3 at 6.69 Å", "energy_meV_per_magnetic_atom": 5.1}]}, "ground_state": {"method": "r²SCAN", "program": "dft", "energy_above_hull_meV_per_atom": 0}, "notes_on_the_results": {"notes": ["By their coarse meshes of k-points, the list's energies can be several meV off.", "Spins are opposed in all of the Co–Co pairs at 5.99 Å and in none at 6.69 Å. The spins form alternating (001) layers, 6.0 Å apart. With its spins parallel, the net moment is 2.05 μB per formula unit, which counts the spin outside the spheres too.", "This is the lowest state found from nine collinear starts. The list's distances and energies, per Co, are from rougher runs with fewer k-points, on the structure relaxed from parallel spins. With the two compared states relaxed and with the full k-points, this state lies 24 meV per Co below parallel spins. The list leaves out further states, from +10.5 up."]}}